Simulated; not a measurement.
{"formula": "LiCo6P4", "space_group": "P-6m2", "property": "magnetocrystalline anisotropy and orbital moments", "method": {"name": "r²SCAN with spin–orbit coupling, in the projected form, by second variation, summed by tetrahedra, without the spins' canting", "program": "dft", "known_error": "On 20 ferromagnetic metals in our tests, given their measured structures and orders, it had the measured easy direction for 16 and the anisotropy constant within a factor of two for 10, but another order can reverse its sign. r²SCAN has no unique form for spins that can tilt. On 60 random magnets with small cells, in the DFT code but with smearing, older PAW data and coarser k-meshes, the spin–orbit part in its multicollinear form, which we trust less, differed from the projected form's by a median of 21%, and had the other sign for 6."}, "notes": ["The anisotropy is for 0 K, and includes the dipolar energy. We haven't tested the orbital moments against measurements.", "The remaining notes are on the crystal's structure and ground state.", "r²SCAN can give a metal moments that are too large, or that the real one lacks, and can choose the wrong order."], "structure": {"cell": {"a": 6.481, "c": 3.316}, "sites": [["Li", "1a", 0, 0, 0], ["Co", "3j", 0.5359, 0.4641, 0], ["Co", "3k", 0.2006, 0.7994, 0.5], ["P", "1c", "1/3", "2/3", 0], ["P", "3k", 0.8183, 0.1817, 0.5]], "relaxed_in": "r²SCAN", "starting_structure": "a calculated one from the Materials Project"}, "values": {"anisotropy_constant_MJ_per_m3": 0.05, "anisotropy_energy_meV_per_magnetic_atom": 0.013, "easy_axis": "b", "hard_axis": "c", "direction_is_clear_of_the_k_point_error": true, "orbital_moments_μB": {"spins along b": {"Co1": 0.013}, "spins along [210]": {"Co1": 0.013}}}, "ground_state": {"method": "r²SCAN", "program": "dft", "energy_above_hull_meV_per_atom": 0, "magnetic_order": "antiferromagnetic"}, "notes_on_the_results": {"notes": ["In the calculated order, spins are parallel out to 2.54 Å, and opposed in all of the Co1–Co1 pairs at 3.32 Å and in 2/3 at 3.94 Å. An element's sites are numbered as they come in the structure. The real crystal's pattern can be another.", "Spin–orbit coupling is added to the collinear state by second variation. In r²SCAN the spin moments within atomic spheres are Co1 ±0.66 and ±0.55 μB.", "The easiest direction is b. Spins along [210] cost 0.0126 meV per magnetic atom more, and along c, the hardest, 0.0283. The barrier between the first two is K = 0.050 MJ/m³, to within about 0.008 from the k-points and how they are summed. The order has less symmetry than the crystal, and this is for the domain whose spins are reversed by the shortest step along [110] and kept by that along b.", "In meV per magnetic atom, the energy along [210] less that along b is made of +0.0083 from spin–orbit coupling in second variation with smearing, +0.0041 from removing the smearing and +0.0001 from the dipolar fields between the atoms (without a sample's shape). Half the change in each element's spin–orbit energy is Li +0.0000, Co +0.0106, P −0.0023. That splits what two elements cause together equally between them, and would add up to the first part if second order were exact.", "Orbital moments are means over a site's atoms, projected on orthogonalised (Löwdin) atomic orbitals, in second variation, and positive where parallel to the atom's spin.", "The dipolar part is summed over the spin density of the run without spin–orbit coupling. It leaves out each atom's field on itself, taking an atom to be all the points that lie nearest to it. With touching spheres as the atoms, it would be +0.0002 meV per magnetic atom, in place of +0.0001.", "In its projected form, r²SCAN sees the spin density only along the direction that is being tested, so a tilt of the spins away from that direction has no exchange field. Symmetry lets the spins cant when they lie along some of these directions. The projected form leaves out the energy of that canting, which can exceed the whole anisotropy, and reverse its sign.", "The finest k-mesh has 1,728 points. The directions' energies are summed on it by tetrahedra, which have no smearing but converge more slowly with the k-mesh. The density, the spin and orbital moments and the elements' shares have a Gaussian smearing of 0.1 eV. The PAW data and the cutoff, of 561 eV, are the defaults of the DFT code."]}, "run_times": {"this_property": ["r²SCAN single point (22 atoms, 6×6×6 k-mesh, spin-polarised): 1.7 min on 8 vCPUs (Intel Xeon).", "NumPy and SciPy, dipolar sum over the spin density: 17 s on 8 vCPUs (Intel Xeon).", "r²SCAN single point with force-theorem magnetic anisotropy, continued from the converged state (22 atoms, 6×6×6 k-mesh, 12×12×12 k-mesh for the non-self-consistent bands, spin-polarised): 15 min on 8 vCPUs (Intel Xeon).", "Together these used 2.2 vCPU-hours."]}}